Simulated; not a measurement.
{"series": "X–H → bare X + H on a nearby anion (X is the site's own atom), at the dangling bond that H174 leaves in a stack of Si₃N₄ on the polar faces of Al₀.₂₅Ga₀.₇₅N, and in stacks of the same bonding, by the channel's share of Al", "what_changes": "the channel's share of Al", "about": "These values are gathered from the members' own records, and the series may have further members that aren't given here. A pair of members is compared in the methods that have both. The methods disagree on it if two put it in opposite orders, each by more than any stated margin, and it's otherwise too close to tell if one is within that margin. Signs are counted likewise. A percentage is null where the mean size is within the margin. Agreement between methods doesn't show that they're right.", "quantities": [{"quantity": "the barrier from the start, in eV", "methods_and_checks": ["Plane-wave PAW DFT, with waves that fade out about a cutoff of 510 eV and end at 561, the one k-point (¼, ¼, ¼) and 0.01 eV of Gaussian smearing. A learned potential proposed each route, and r²SCAN and HSE06 each relaxed its ends and its elastic band, unless a member's note says otherwise. The other hybrids are single points on HSE06's path, and the other functionals on r²SCAN's. Each member has its own lowest route, so the partner atoms can differ, as well as what the series changes. A route has a start and an end. Each is this route's own local minimum, with the reactants or the products side by side, and their lowest form can lie well under it. Against 10 measured activation energies of H₂'s reaction with dangling bonds and of the H's loss, with zero-point terms, HSE06 was 0.35 eV off on average (16% of their size). That missed our marks, but beat predicting no change between like cases. The others' mean misses were: HISS 0.36 eV (17%), r²SCAN 0.39 eV (18%). At the Si and Ge of a channel, its barriers counted from H₂ in the gas were on average 0.33 eV too low (21%), and its energies to free an H atom 0.48 eV too high (18%). Some of the measured barriers count from H₂ dissolved in the oxide, which could move that first error by 0.1 eV (6%) either way. Those are all in Si, SiGe, SiC or SiO₂, and no other material's, passivant's or step's energy was checked."], "members": [{"member": "0%: a dangling bond on N, backed by three Ga, with GaN", "HSE06": 0.49, "HISS": 0.62, "r²SCAN": 0.45, "RPBE": 0.34}, {"member": "25%: a dangling bond on N, backed by three Ga, with Al₀.₂₅Ga₀.₇₅N", "HSE06": 0.46, "HISS": 0.58, "r²SCAN": 0.42, "RPBE": 0.32}], "agreement": {"margin": 0.05, "all methods": {"on_each_member's_sign": {"agree": 2, "disagree": 0}, "on_each_pair's_order": {"agree": 0, "disagree": 0, "too_close_to_tell": 1}}, "HISS against HSE06": {"on_each_member's_sign": {"agree": 2, "disagree": 0}, "on_each_pair's_order": {"agree": 0, "disagree": 0, "too_close_to_tell": 1}, "mean_difference": 0.125, "mean_absolute_difference_as_percent_of_the_mean_size": 26.3, "mean_absolute_difference_in_changes_between_members_as_percent_of_their_mean_size": null}, "r²SCAN against HSE06": {"on_each_member's_sign": {"agree": 2, "disagree": 0}, "on_each_pair's_order": {"agree": 0, "disagree": 0, "too_close_to_tell": 1}, "mean_difference": -0.04, "mean_absolute_difference_as_percent_of_the_mean_size": 8.4, "mean_absolute_difference_in_changes_between_members_as_percent_of_their_mean_size": null}, "RPBE against HSE06": {"on_each_member's_sign": {"agree": 2, "disagree": 0}, "on_each_pair's_order": {"agree": 0, "disagree": 0, "too_close_to_tell": 1}, "mean_difference": -0.145, "mean_absolute_difference_as_percent_of_the_mean_size": 30.5, "mean_absolute_difference_in_changes_between_members_as_percent_of_their_mean_size": null}}}, {"quantity": "the reverse barrier, in eV", "methods_and_checks": ["Plane-wave PAW DFT, with waves that fade out about a cutoff of 510 eV and end at 561, the one k-point (¼, ¼, ¼) and 0.01 eV of Gaussian smearing. A learned potential proposed each route, and r²SCAN and HSE06 each relaxed its ends and its elastic band, unless a member's note says otherwise. The other hybrids are single points on HSE06's path, and the other functionals on r²SCAN's. Each member has its own lowest route, so the partner atoms can differ, as well as what the series changes. A route has a start and an end. Each is this route's own local minimum, with the reactants or the products side by side, and their lowest form can lie well under it. Against 10 measured activation energies of H₂'s reaction with dangling bonds and of the H's loss, with zero-point terms, HSE06 was 0.35 eV off on average (16% of their size). That missed our marks, but beat predicting no change between like cases. The others' mean misses were: HISS 0.36 eV (17%), r²SCAN 0.39 eV (18%). At the Si and Ge of a channel, its barriers counted from H₂ in the gas were on average 0.33 eV too low (21%), and its energies to free an H atom 0.48 eV too high (18%). Some of the measured barriers count from H₂ dissolved in the oxide, which could move that first error by 0.1 eV (6%) either way. Those are all in Si, SiGe, SiC or SiO₂, and no other material's, passivant's or step's energy was checked."], "members": [{"member": "0%: a dangling bond on N, backed by three Ga, with GaN", "HSE06": 0.34, "HISS": 0.46, "r²SCAN": 0.32, "RPBE": 0.22}, {"member": "25%: a dangling bond on N, backed by three Ga, with Al₀.₂₅Ga₀.₇₅N", "HSE06": 0.34, "HISS": 0.46, "r²SCAN": 0.31, "RPBE": 0.22}], "agreement": {"margin": 0.05, "all methods": {"on_each_member's_sign": {"agree": 2, "disagree": 0}, "on_each_pair's_order": {"agree": 0, "disagree": 0, "too_close_to_tell": 1}}, "HISS against HSE06": {"on_each_member's_sign": {"agree": 2, "disagree": 0}, "on_each_pair's_order": {"agree": 0, "disagree": 0, "too_close_to_tell": 1}, "mean_difference": 0.12, "mean_absolute_difference_as_percent_of_the_mean_size": 35.3, "mean_absolute_difference_in_changes_between_members_as_percent_of_their_mean_size": null}, "r²SCAN against HSE06": {"on_each_member's_sign": {"agree": 2, "disagree": 0}, "on_each_pair's_order": {"agree": 0, "disagree": 0, "too_close_to_tell": 1}, "mean_difference": -0.025, "mean_absolute_difference_as_percent_of_the_mean_size": 7.4, "mean_absolute_difference_in_changes_between_members_as_percent_of_their_mean_size": null}, "RPBE against HSE06": {"on_each_member's_sign": {"agree": 2, "disagree": 0}, "on_each_pair's_order": {"agree": 0, "disagree": 0, "too_close_to_tell": 1}, "mean_difference": -0.12, "mean_absolute_difference_as_percent_of_the_mean_size": 35.3, "mean_absolute_difference_in_changes_between_members_as_percent_of_their_mean_size": null}}}, {"quantity": "the reaction energy, in eV", "methods_and_checks": ["Plane-wave PAW DFT, with waves that fade out about a cutoff of 510 eV and end at 561, the one k-point (¼, ¼, ¼) and 0.01 eV of Gaussian smearing. A learned potential proposed each route, and r²SCAN and HSE06 each relaxed its ends and its elastic band, unless a member's note says otherwise. The other hybrids are single points on HSE06's path, and the other functionals on r²SCAN's. Each member has its own lowest route, so the partner atoms can differ, as well as what the series changes. A route has a start and an end. Each is this route's own local minimum, with the reactants or the products side by side, and their lowest form can lie well under it. Against 10 measured activation energies of H₂'s reaction with dangling bonds and of the H's loss, with zero-point terms, HSE06 was 0.35 eV off on average (16% of their size). That missed our marks, but beat predicting no change between like cases. The others' mean misses were: HISS 0.36 eV (17%), r²SCAN 0.39 eV (18%). At the Si and Ge of a channel, its barriers counted from H₂ in the gas were on average 0.33 eV too low (21%), and its energies to free an H atom 0.48 eV too high (18%). Some of the measured barriers count from H₂ dissolved in the oxide, which could move that first error by 0.1 eV (6%) either way. Those are all in Si, SiGe, SiC or SiO₂, and no other material's, passivant's or step's energy was checked."], "members": [{"member": "0%: a dangling bond on N, backed by three Ga, with GaN", "HSE06": 0.14, "HISS": 0.16, "r²SCAN": 0.13, "RPBE": 0.13}, {"member": "25%: a dangling bond on N, backed by three Ga, with Al₀.₂₅Ga₀.₇₅N", "HSE06": 0.12, "HISS": 0.13, "r²SCAN": 0.11, "RPBE": 0.1}], "agreement": {"margin": 0.05, "all methods": {"on_each_member's_sign": {"agree": 2, "disagree": 0}, "on_each_pair's_order": {"agree": 0, "disagree": 0, "too_close_to_tell": 1}}, "HISS against HSE06": {"on_each_member's_sign": {"agree": 2, "disagree": 0}, "on_each_pair's_order": {"agree": 0, "disagree": 0, "too_close_to_tell": 1}, "mean_difference": 0.015, "mean_absolute_difference_as_percent_of_the_mean_size": 11.5, "mean_absolute_difference_in_changes_between_members_as_percent_of_their_mean_size": null}, "r²SCAN against HSE06": {"on_each_member's_sign": {"agree": 2, "disagree": 0}, "on_each_pair's_order": {"agree": 0, "disagree": 0, "too_close_to_tell": 1}, "mean_difference": -0.01, "mean_absolute_difference_as_percent_of_the_mean_size": 7.7, "mean_absolute_difference_in_changes_between_members_as_percent_of_their_mean_size": null}, "RPBE against HSE06": {"on_each_member's_sign": {"agree": 2, "disagree": 0}, "on_each_pair's_order": {"agree": 0, "disagree": 0, "too_close_to_tell": 1}, "mean_difference": -0.015, "mean_absolute_difference_as_percent_of_the_mean_size": 11.5, "mean_absolute_difference_in_changes_between_members_as_percent_of_their_mean_size": null}}}, {"quantity": "the top's height over the separated reactants, with the site neutral, any molecule in the gas and any carrier at the band edge of the material that each member names, in eV", "methods_and_checks": ["Plane-wave PAW DFT, with waves that fade out about a cutoff of 510 eV and end at 561, the one k-point (¼, ¼, ¼) and 0.01 eV of Gaussian smearing. A learned potential proposed each route, and r²SCAN and HSE06 each relaxed its ends and its elastic band, unless a member's note says otherwise. The other hybrids are single points on HSE06's path, and the other functionals on r²SCAN's. Each member has its own lowest route, so the partner atoms can differ, as well as what the series changes. A route has a start and an end. Each is this route's own local minimum, with the reactants or the products side by side, and their lowest form can lie well under it. Against 10 measured activation energies of H₂'s reaction with dangling bonds and of the H's loss, with zero-point terms, HSE06 was 0.35 eV off on average (16% of their size). That missed our marks, but beat predicting no change between like cases. The others' mean misses were: HISS 0.36 eV (17%), r²SCAN 0.39 eV (18%). At the Si and Ge of a channel, its barriers counted from H₂ in the gas were on average 0.33 eV too low (21%), and its energies to free an H atom 0.48 eV too high (18%). Some of the measured barriers count from H₂ dissolved in the oxide, which could move that first error by 0.1 eV (6%) either way. Those are all in Si, SiGe, SiC or SiO₂, and no other material's, passivant's or step's energy was checked."], "members": [{"member": "0%: a dangling bond on N, backed by three Ga, with GaN", "HSE06": 0.49, "HISS": 0.62, "r²SCAN": 0.45, "RPBE": 0.34}, {"member": "25%: a dangling bond on N, backed by three Ga, with Al₀.₂₅Ga₀.₇₅N", "HSE06": 0.46, "HISS": 0.58, "r²SCAN": 0.42, "RPBE": 0.32}], "agreement": {"margin": 0.05, "all methods": {"on_each_member's_sign": {"agree": 2, "disagree": 0}, "on_each_pair's_order": {"agree": 0, "disagree": 0, "too_close_to_tell": 1}}, "HISS against HSE06": {"on_each_member's_sign": {"agree": 2, "disagree": 0}, "on_each_pair's_order": {"agree": 0, "disagree": 0, "too_close_to_tell": 1}, "mean_difference": 0.125, "mean_absolute_difference_as_percent_of_the_mean_size": 26.3, "mean_absolute_difference_in_changes_between_members_as_percent_of_their_mean_size": null}, "r²SCAN against HSE06": {"on_each_member's_sign": {"agree": 2, "disagree": 0}, "on_each_pair's_order": {"agree": 0, "disagree": 0, "too_close_to_tell": 1}, "mean_difference": -0.04, "mean_absolute_difference_as_percent_of_the_mean_size": 8.4, "mean_absolute_difference_in_changes_between_members_as_percent_of_their_mean_size": null}, "RPBE against HSE06": {"on_each_member's_sign": {"agree": 2, "disagree": 0}, "on_each_pair's_order": {"agree": 0, "disagree": 0, "too_close_to_tell": 1}, "mean_difference": -0.145, "mean_absolute_difference_as_percent_of_the_mean_size": 30.5, "mean_absolute_difference_in_changes_between_members_as_percent_of_their_mean_size": null}}}]}